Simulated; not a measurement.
{"formula": "NdBi2O4Br", "space_group": "P4/mmm", "property": "point defect", "of": {"defect": "O vacancy"}, "method": {"name": "r²SCAN supercell at one k-point, searched from several starting structures in PBEsol, corrected for its size, and set against HSE06's band edges", "program": "VASP 6.6.1, with our DFT code for the band edges and the permittivity, and pydefect 0.10.1 for the correction", "known_error": "Seven anion vacancies' levels were 0.6 eV from measured ones on average; formation energies were 0.5 eV off for Schottky and Frenkel pairs, nearly all in halides, and a like calculation of neutral oxygen vacancies was 0.8 eV off."}, "notes": ["Charges from +2 to 0 were calculated, in a supercell of 64 atoms whose images lie 11.2 Å apart. There, at one mean-value k-point, away from Γ, VASP relaxed six defect structures with PBEsol, and then, with r²SCAN, the best at each charge that the defect held. A relaxation stops, often at its first step in the second functional, once it is predicted to gain under 4 meV more in the first or 8 meV in the second, and that gain is counted. One that runs out of steps may have up to 50 meV left. The size correction (after Kumagai and Oba) uses a static permittivity of 15 to 35 by axis.", "The competing phases have Nd only as trivalent, so a real phase with another valence could raise the defect's least cost.", "The remaining notes are on the crystal's structure and ground state.", "Nd is calculated as trivalent, with its 4f electrons held in the core, so their moment and levels are left out. Its PAW file is pslibrary's, regenerated with an added f projector that was set by agreement with VASP.", "The gap in r²SCAN is typically 20 to 30% too narrow, by our tests.", "With spin–orbit coupling a gap in r²SCAN is usually too narrow, so it needn't be nearer the real one than the gap without.", "The ground state's values with spin–orbit coupling are our DFT code's without it, plus the changes that VASP finds in r²SCAN, since our DFT code can't add it with our PAW files that hold 4f electrons in the core."], "caution": "Some of these results are doubtful; see the notes after them.", "structure": {"cell": {"a": 3.945, "c": 9.344}, "sites": [["Nd", "1a", 0, 0, 0], ["Bi", "2h", 0.5, 0.5, 0.272], ["O", "4i", 0, 0.5, 0.1571], ["Br", "1b", 0, 0, 0.5]], "relaxed_in": "r²SCAN", "starting_structure": "a measured one from the Crystallography Open Database"}, "values": {"host_band_gap_eV": 2.14, "stable_charges": [2, 1, 0], "further_charges_may_be_stable": true, "transition_levels": [{"charges": "+2/+1", "above_valence_band_eV": 2.12, "below_conduction_band_eV": 0.02, "kind": "shallow donor"}, {"charges": "+1/0", "above_valence_band_eV": 2.13, "below_conduction_band_eV": 0.01, "kind": "shallow donor"}], "formation_energy_with_fermi_level_at_valence_band_top_eV": {"+2": -2.95, "+1": -0.84, "0": 1.3}, "formation_energy_with_fermi_level_in_mid_gap_eV": -0.81, "growth_for_these_energies": {"favours_the_defect": "most", "chemical_potentials_from_elements_at_0_K_eV": {"O": -2.46}, "in_equilibrium_with": ["elemental Bi", "solid NdOBr from the Materials Project"]}, "opposite_growth": {"chemical_potentials_from_elements_at_0_K_eV": {"O": -1.1}, "in_equilibrium_with": ["O₂ gas at 1000 K and 1 bar"], "adds_to_formation_energy_eV": 1.36}}, "ground_state": {"method": "r²SCAN", "program": "our DFT code", "energy_above_hull_meV_per_atom": 0, "magnetic_order_without_4f_moments": "none"}, "notes_on_the_results": {"notes": ["Aligned by the mean electrostatic potential, HSE06's valence-band top lies 0.41 eV below r²SCAN's, and its conduction-band bottom 0.12 eV above r²SCAN's, whose gap is 1.61 eV with the supercell's settings. These values leave out spin–orbit coupling, which narrows the ground state's gap by 0.17 eV. The 4f electrons of Nd are held in the core, so any band edge, level or trapping that they would bring is left out. Unless it is said below, a deep level stays put while those edges move, so its depth changes by that edge's shift.", "The level (+2/+1) is shallow: no deeper state of its electron was found by a search that began in PBEsol, and a hydrogen-like model with a calculated band mass of 0.28 free-electron masses binds it by roughly 0.021 eV. The level (+1/0) is shallow: no deeper state of its electron was found by a search that began in PBEsol, and a hydrogen-like model with a calculated band mass of 0.28 free-electron masses binds it by under 0.01 eV.", "At a charge of +2, its 2 nearest Bi (at first 2.25 Å away) move about 0.35 Å outwards, and its 2 nearest Nd (at first 2.46 Å away) move about 0.15 Å outwards.", "No run was made at a negative charge, since the search stops where PBEsol shows no level of the defect's own for more electrons, so such a state isn't ruled out.", "Br₂ and O₂ are taken as no richer than at 1000 K and 1 bar, and all else is at 0 K. With the Fermi level less than 1.48 eV above the valence-band top its energy is below zero, so it would form until it had pushed the Fermi level back.", "The remaining notes are on the crystal's structure and ground state.", "The ground state's band edges weren't searched for again with spin–orbit coupling, so its gap with that may be too wide."]}, "run_times": {"this_property": ["Our DFT code, r²SCAN single point, 2 runs (8 atoms): 5 s (64 k-points) and 6 s (256 k-points) on 4 vCPUs (Intel Xeon).", "Our DFT code, HSE06 single point with band energies (8 atoms, 64 k-points, bands at 1 k-point): 20 s on 16 vCPUs (Intel Xeon).", "Our DFT code, r²SCAN single point with band energies (8 atoms, 128 k-points, bands at 4 k-points): 5 s on 4 vCPUs (AMD EPYC).", "Our DFT code, r²SCAN DFPT Γ-point phonons, permittivity and Born charges with their ground state (8 atoms, 100 k-points, 400-point k-mesh for the field's response in a reduced basis, 1,176-point k-mesh for the sum of the electric susceptibility): 61 s on 16 vCPUs (AMD EPYC).", "pydefect, finite-size charge corrections, 6 runs: 2 to 3 s each on 4 vCPUs (Intel Xeon), summing to 16 s.", "Its runs, timed or not, include those on the perfect crystal, and any on an element, but not those behind its hull of competing phases."]}}